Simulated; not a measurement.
{"formula": "KTl2CuCl5", "space_group": "Ibam", "property": "refractive index and optical absorption", "method": {"name": "r²SCAN+rVV10 by independent particles, moved to HSE06's gap, without excitons, local fields, phonons or spin–orbit coupling", "program": "dft", "known_error": "We have no test on magnets, and in our tests on 54 other crystals with direct gaps over 1.2 eV, it missed the refractive index measured below the gap by 3% on average."}, "notes": ["The onsets share the error of HSE06's gap. In our tests on 44 magnetic insulators of 3d metals, HSE06 missed the measured gap, mostly an edge of absorption, by 0.7 eV on average, and was usually too wide.", "The remaining notes are on the crystal's structure and ground state.", "r²SCAN binds monovalent Cu in halides too weakly against divalent Cu and the metal, by 0.3 to 0.5 eV for each Cu atom in our tests against measurement. So it makes the real CuCl, CuBr and CuI unstable, and halides with less Cu too stable.", "Without a U, the gap in r²SCAN+rVV10 of a compound with moments on an open d shell can be several times too narrow.", "r²SCAN+rVV10 can choose the wrong magnetic order, or give one to a crystal that really has none."], "caution": "Some of these results are doubtful; see the notes after them.", "values": {"refractive_index_at_long_wavelengths": 2.38, "electronic_permittivity": 5.68, "refractive_index_at_589_nm": 1.71, "refractive_index_at_589_nm_by_polarisation": {"along a": 2.13, "along b": 1.62, "along c": 1.29}, "birefringence_at_long_wavelengths": 0.336, "birefringence_at_589_nm": 0.839, "abbe_number": null, "onset_of_direct_absorption_at_1_per_μm_eV": 1.1, "onset_above_band_gap_eV": 0.02, "onset_of_direct_absorption_at_10_per_μm_eV": 1.25, "direct_absorption_at_589_nm_per_μm": 5.4, "efficiency_of_an_ideal_solar_cell_0.5_μm_thick_by_direct_absorption_percent": 32.3}, "structure": {"cell": {"a": 7.973, "b": 8.267, "c": 14.566}, "sites": [["K", "4a", 0, 0, 0.25], ["Tl", "8j", 0.158, 0.3387, 0], ["Cu", "4b", 0.5, 0, 0.25], ["Cl", "4c", 0, 0, 0], ["Cl", "16k", 0.1339, 0.3329, 0.3467]], "relaxed_in": "r²SCAN+rVV10", "starting_structure": "a calculated one from the Alexandria database"}, "ground_state": {"method": "r²SCAN+rVV10", "program": "dft", "energy_above_hull_meV_per_atom": 27, "magnetic_order": "antiferromagnetic"}, "notes_on_the_results": {"notes": ["Every transition is moved up by 0.88 eV, which makes the least direct gap 1.10 eV, as in HSE06. That is also its band gap, to within 0.02 eV.", "The transition across r²SCAN+rVV10's least direct gap, at Γ, is weak: its Kane energy 2|p|²/m is 0.06 eV, as a mean over polarisations (0.00 along a, 0.00 along b and 0.18 along c). No transition at that point up to 3.0 eV higher has a mean Kane energy of 1 eV.", "The polarisations' onsets lie close together: their spread, from where one reaches 1 per μm to where all do, is 0.06 eV.", "Up to 8 eV, the mean ε₂, smoothed by 0.1 eV, has peaks of 7.6 at 1.4 eV, 0.68 at 3.7 eV, 0.69 at 4.4 eV and 4.8 at 6.0 eV.", "Light of 589 nm lies above the direct gap, so the index there is the real part of a complex one, which we haven't tested and which can change fast with the wavelength. The mean index rises by 0.2025 from 656 to 486 nm, for an Abbe number of 3.6, which doesn't count, since the crystal absorbs at or near those wavelengths.", "Sunlight (AM1.5G) offers 44.4 mA/cm² above the band gap of 1.09 eV, of which a film 500 nm thick on a mirror, with no reflection at its front, absorbs 44.0. With only the radiative loss of a perfect absorber with that gap, a film's efficiency would be 32.3%. That is as uncertain as the absorption near the edge.", "The shift exceeds the gap that it corrects, so the strength of the absorption near the edge is uncertain. Where that absorption is strong, the index is uncertain too, even at long wavelengths. In a magnet one shift for all transitions is crude, and those within an ion's own shell, which colour many such crystals, are missing. If p, d or f levels of Tl form a band edge, spin–orbit coupling mixes them, which can brighten a weak or forbidden transition, though not one that parity forbids.", "The remaining notes are on the crystal's structure and ground state.", "The crystal's relaxation began in space group I4/mcm with 18 atoms in the primitive cell, and didn't keep that symmetry.", "Against the structure on which the magnetic orders were first compared, the lowest one's relaxation strains the crystal by up to 2.2% and shifts atoms by up to 0.20 Å."]}, "run_times": {"this_property": ["HSE06 single point with band energies (18 atoms, 3×3×3 k-mesh, bands at 9 k-points, spin-polarised): 2.3 min on 32 vCPUs (Intel Xeon).", "r²SCAN+rVV10 single point with independent-particle optics (18 atoms, 100 k-points, 176 bands, k·p interpolation between the k-points, spin-polarised): 5.9 min on 16 vCPUs (Intel Xeon).", "r²SCAN+rVV10 single point with independent-particle optics (18 atoms, 100 k-points, 1 k-point for the optics, 23 empty bands, spin-polarised): 3.1 min on 16 vCPUs (Intel Xeon).", "Together these used 3.6 vCPU-hours."]}}